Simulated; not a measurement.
{"formula": "Sr4CuRu3O12", "space_group": "I4/mmm", "property": "altermagnetism and spin splitting", "method": {"name": "r²SCAN+U (U = 3 eV on Cu)", "program": "dft", "known_error": "Its classing of a given order agreed with a second analysis for all 137 antiferromagnets in our tests, so it is as sure as the calculated order and structure."}, "notes": ["These values belong to the calculated collinear order, which may well not be the real one, and another order would have others.", "The remaining notes are on the crystal's structure and ground state.", "r²SCAN+U can choose the wrong magnetic order, or give one to a crystal that really has none.", "With a U, an order of the d orbitals can distort a crystal far more than it really does."], "caution": "The crystal's structure or ground state is in some doubt; see the notes after the results.", "values": {"is_altermagnet": false, "largest_spin_moment_within_a_sphere_μB": 1.35}, "structure": {"cell": {"a": 7.971, "c": 7.69}, "sites": [["Sr", "8f", 0.25, 0.25, 0.25], ["Cu", "2a", 0, 0, 0], ["Ru", "2b", 0, 0, 0.5], ["Ru", "4c", 0, 0.5, 0], ["O", "4d", 0, 0.5, 0.25], ["O", "4e", 0, 0, 0.2528], ["O", "8i", 0.2596, 0, 0], ["O", "8j", 0.247, 0.5, 0]], "relaxed_in": "r²SCAN+U (U = 3 eV on Cu)", "starting_structure": "a calculated one from the Alexandria database"}, "ground_state": {"method": "r²SCAN+U", "program": "dft", "energy_above_hull_meV_per_atom": 34, "magnetic_order": "antiferromagnetic"}, "notes_on_the_results": {"notes": ["In the calculated order, spins are opposed in all of the Ru2–Ru2 pairs at 3.84 Å and in all of the Cu–Ru2 pairs at 3.99 Å. An element's sites are numbered as they come in the structure. The real crystal's pattern can be another.", "It isn't an altermagnet, since a translation takes one spin's atoms to the other's, which makes the two spins' bands the same at every k-point. None of the orders that were searched is one.", "The remaining notes are on the crystal's structure and ground state.", "The crystal's relaxation began in space group Im-3m with 20 atoms in the primitive cell, and didn't keep that symmetry.", "Against the structure on which the magnetic orders were first compared, the lowest one's relaxation strains the crystal by up to 1.5%.", "The crystal comes out as a metal with its U, which suits insulators: a U favours moments, and an order of charges or orbitals that would open a gap can be missed.", "The ground state leaves out spin–orbit coupling, which is strong on Ru, and can change or remove the moments, and with them the order and any gap."]}}